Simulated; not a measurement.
{"formula": "HfFeSn", "space_group": "P-62m", "property": "orbital make-up of the electronic states", "method": {"name": "r²SCAN, with Löwdin's projections of the states", "program": "our DFT code", "known_error": "In our tests on 61 crystals, our DFT code and VASP agreed within 0.05 eV on a centre and 1 point on a share nine times in ten, but another choice of orbitals often changes a share by 10 to 60% of itself, and typically moves a centre by 0.1 eV, or by 0.3 for an early metal's d and 0.7 for a metal's p."}, "notes": ["Our DFT code projects the states on free atoms' orbitals, made orthogonal by Löwdin's method, and our own script averages over energy, so counts and shares are approximate.", "A shell's centre is the mean energy of the middle 80% of its filled states, over all its element's atoms, and its marks are the means around their 10% and 90% points. Its count includes its share of the bonds, so a formally empty shell has one too.", "Energies are from the Fermi level, and states are counted down to −12 eV, or −17 for Hf 5d, Sn 5s and Sn 5p. A shell may have gaps between its marks, so its centre is a mean and needn't be a level. Weight in a distant band can pull a mark far out, and the centre too.", "Densities of states are of both spins, and are converged to about 5%, except beside narrow peaks and in dips. Those at the Fermi level are averaged over about 0.1 eV, so beside a steep edge they take in its tail.", "The rest of the states lies in shells that aren't named, such as most elements' outer s, or in no orbital, as between the atoms. Most metals' empty p shells aren't projected on, so their neighbours' counts and shares take in part of that weight.", "These states are calculated without spin–orbit coupling, which would split Hf 5d and Sn 5p.", "The remaining notes are on the crystal's structure and ground state.", "r²SCAN puts the magnetic metals Cr, Fe and Co too low in energy beside many of their compounds, so one that has been made can seem unstable, most of all where that element is among its competing phases.", "r²SCAN can give a metal moments that are too large, or that the real one lacks, and can choose the wrong order."], "caution": "The crystal's structure or ground state is in some doubt; see the notes after the results.", "structure": {"cell": {"a": 7.305, "c": 3.448}, "sites": [["Hf", "3f", 0.3882, 0, 0], ["Fe", "1a", 0, 0, 0], ["Fe", "2d", "1/3", "2/3", 0.5], ["Sn", "3g", 0.727, 0, 0.5]], "relaxed_in": "r²SCAN", "starting_structure": "a guess, made by putting other elements into another crystal's structure, and relaxing or resizing it with learned potentials"}, "values": {"filled_shells": {"Hf 5d": {"electrons_per_atom": 3.2, "centre_eV": -2.28, "lower_mark_eV": -6.0, "upper_mark_eV": -0.5}, "Fe 3d": {"electrons_per_atom": 6.9, "centre_eV": -1.9, "lower_mark_eV": -3.5, "upper_mark_eV": -0.5}, "Sn 5s": {"electrons_per_atom": 1.3, "centre_eV": -8.32, "lower_mark_eV": -10.2, "upper_mark_eV": -4.2}, "Sn 5p": {"electrons_per_atom": 3.0, "centre_eV": -3.49, "lower_mark_eV": -6.4, "upper_mark_eV": -1.1}}, "states_at_the_fermi_level_per_eV_per_atom": 0.36, "mean_states_per_eV_per_atom_in_ranges_from_the_fermi_level": {"−1.5 to 0 eV": 1.0, "−0.3 to 0 eV": 0.52, "0 to 0.3 eV": 0.38, "0 to 1.5 eV": 0.55}, "shares_at_the_fermi_level_percent": {"Fe 3d": 53, "Hf 5d": 26, "Sn 5p": 11, "Sn 5s": 1, "the rest": 9}, "states_at_the_fermi_level_per_eV_per_atom_of_its_element": {"Hf 5d": 0.28, "Fe 3d": 0.56, "Sn 5s": 0.008, "Sn 5p": 0.11}}, "ground_state": {"method": "r²SCAN", "program": "our DFT code", "energy_above_hull_meV_per_atom": 80, "magnetic_order": "antiferromagnetic"}, "notes_on_the_results": {"notes": ["Within 1.5 eV of the Fermi level the density of states, per eV and atom and averaged over about 0.1 eV, is highest (1.31) at −0.70 eV. Within 1.5 eV of the Fermi level it is lowest (0.32) at +0.40 eV.", "The remaining notes are on the crystal's structure and ground state.", "Another structure of this formula, one built by analogy with a form of HfFeSi, in space group Pnma, lies 23 meV per atom below the crystal.", "In its magnetic order, a distortion strains the crystal by up to 0.7% and shifts atoms by up to 0.05 Å, which is averaged out in the structure that is given."]}, "run_times": {"this_property": ["Our DFT code, r²SCAN single point with density of states (18 atoms, 150 k-points, 1,026-point k-mesh for the density of states, spin-polarised): 4.3 min on 16 vCPUs (AMD EPYC)."]}}